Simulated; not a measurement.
{"step": "Si• + HCl → Si–Cl + H", "site": "a dangling bond on Si, backed by two Si and one Ge", "place": "0.4 Å into the Si₀.₇₅Ge₀.₂₅ from interface 1, the upper (001) face of Si₀.₇₅Ge₀.₂₅ under SiO₂", "stack": "HfO₂/SiO₂ on Si₀.₇₅Ge₀.₂₅(001)", "series": ["a molecule that passivates one dangling bond and frees an H atom (at H104, a dangling bond on Si, backed by two Si and one Ge) in a stack of HfO₂/SiO₂ on Si₀.₇₅Ge₀.₂₅(001), by the molecule", "the step X• + HCl → X–Cl + H (X is the site's own atom), at the dangling bonds in a stack of HfO₂/SiO₂ on Si₀.₇₅Ge₀.₂₅(001)"], "model": "The clean cell has 289 atoms and is 10.9 × 10.9 Å in the plane. It repeats 16 Å of Si₀.₇₅Ge₀.₂₅, 6 Å of amorphous SiO₂, 10 Å of amorphous HfO₂ and 6 Å of amorphous SiO₂, with no vacuum. The cell is a periodic stack of 16 Å of Si₀.₇₅Ge₀.₂₅(001), at Si's r²SCAN lattice in the plane, and 10 Å of amorphous HfO₂, of about 9.5 g/cm³, with 6 Å of amorphous SiO₂ between them on each side. The alloy is ordered, and its outermost plane on each face is all Si. The channel's two faces have 24 Si–O and 4 Si–H bonds, and 2 Si–Si between their own atoms. The film has just enough oxygen to close every shell. The learned potentials NEP89 and PET-MAD melted the film and cooled it over about 160 ps, with restraints that kept the faces' chosen bonds, the layers and a small dipole, and kept it from crystallising. It was chosen from several such quenches for a clean gap and a weak field in the channel, in r²SCAN, as HfO₂/SiO₂ on Si(001), whose elements were then changed. r²SCAN made and undid 12 defects in it, to let it settle, and relaxed its atoms and its period. A real interface has many local structures, and this is only one model.", "method": "Plane-wave PAW DFT in our DFT code, with waves that fade out about a cutoff of 510 eV and end at 561, the one k-point (¼, ¼, ¼) and 0.01 eV of Gaussian smearing. A model of springs sketched routes for this step, with its possible partners and the sides from which they meet. A learned potential followed those, and proposed 4 routes. The meta-GGA r²SCAN took a single point at each one's top, and relaxed the ends of each, with all atoms free in a fixed lattice. It ran a climbing-image nudged elastic band of five inner images on 2 of them, and the one with about the lowest top is given, with a preference for the named bonds and for low ends. The screened hybrid HSE06 then relaxed that route's ends and band again. The values in the double range-separated hybrid HISS and the long-range corrected hybrid LC-ωPBE are single points on HSE06's structures. The values in r²SCAN+rVV10 and the GGA RPBE are single points on r²SCAN's structures. The periodic images of each stage's fitted dipole are removed by this study's own model of layered dielectrics. Every functional's start, top and end were solved with a search for lower electronic states. This is one step at one site of one model, and another mechanism can be lower. The energies have no vibrations, tunnelling or temperature.", "known_errors": "Against 10 measured activation energies of H₂'s reaction with dangling bonds and of the H's loss, with zero-point terms, HSE06 was 0.35 eV off on average (16% of their size). That missed our marks, but beat predicting no change between like cases. The others' mean misses were: HISS 0.36 eV (17%), r²SCAN 0.39 eV (18%). At the Si and Ge of a channel, its barriers counted from H₂ in the gas were on average 0.33 eV too low (21%), and its energies to free an H atom 0.48 eV too high (18%). Some of the measured barriers count from H₂ dissolved in the oxide, which could move that first error by 0.1 eV (6%) either way. Those are all in Si, SiGe, SiC or SiO₂, and no other material's, passivant's or step's energy was checked. In 162 cases drawn at random, a wider search from another seed found a top over 0.1 eV lower in r²SCAN for 11, by up to 1.05 eV (65% of its barrier). In 124 cases, VASP's r²SCAN barrier on the same structures differed by 0.01 eV on average (0.9%). A site alone was relaxed once from the clean stack's structure, with no search for lower forms. ", "notes": ["In HSE06 and r²SCAN the H that is given off ends bonded to Hf140, and not as a free atom.", "In HSE06 and r²SCAN the program warned that an end may lie above its minimum, which would make the barrier from it too low.", "The two paths differ in whether Hf140–O286 changes, so some of the functionals' spread may come from that.", "In HSE06, HISS, r²SCAN, r²SCAN+rVV10 and RPBE the end has a hole in the stack's own bands, or on atoms further from the site. Its energy then may depend on this thin cell, so no barrier or reaction energy uses it.", "In LC-ωPBE the end has spin or a change of bonds elsewhere in the stack. Its energy then depends on this thin cell, so no barrier or reaction energy uses it."], "conventions": "The reaction energy is the end's less the start's. Each is this route's own local minimum, with the reactants or the products side by side, and their lowest form can lie well under it. Atoms keep their numbers in the clean stack, but for added ones and the site's own H, which follow those, and z runs across the layers. Each near atom is given in one periodic image, so a bond may cross the cell's edge. An IAO charge is an atom's charge in our DFT code's intrinsic atomic orbitals.", "bonds_in_HSE06": {"broken": ["Hf140–O286", "Hf140–Cl290", "Cl290–H291"], "formed": ["Si93–Cl290", "Hf140–H291"]}, "barrier_eV": {"HSE06": 1.28, "HISS": 1.43, "LC-ωPBE": 1.66, "r²SCAN": 1.24, "r²SCAN+rVV10": 1.26, "RPBE": 1.1}, "eV over the neutral dangling bond alone and HCl in the gas": {"start": {"HSE06": -0.4, "HISS": -0.48, "LC-ωPBE": -0.42, "r²SCAN": -0.62, "r²SCAN+rVV10": -0.9, "RPBE": 0.03}, "top": {"HSE06": 0.88, "HISS": 0.95, "LC-ωPBE": 1.24, "r²SCAN": 0.62, "r²SCAN+rVV10": 0.35, "RPBE": 1.13}}, "eV over the neutral passivated site alone and a free H atom": {"start": {"HSE06": -0.91, "HISS": -0.9, "LC-ωPBE": -0.81, "r²SCAN": -1.06, "r²SCAN+rVV10": -1.15, "RPBE": -0.84}, "top": {"HSE06": 0.38, "HISS": 0.54, "LC-ωPBE": 0.85, "r²SCAN": 0.18, "r²SCAN+rVV10": 0.1, "RPBE": 0.26}}, "reaction_energy_between_the_separated_parts_eV": {"HSE06": 0.51, "HISS": 0.41, "LC-ωPBE": 0.39, "r²SCAN": 0.45, "r²SCAN+rVV10": 0.25, "RPBE": 0.87}, "agreement_of_the_functionals": {"spread_of_the_barrier": "0.56 eV, or 44% of HSE06's barrier"}, "paths": {"HSE06": {"distance_along_it_angstrom": [0.0, 1.56, 2.58, 3.83, 5.19, 6.54, 7.7], "uncorrected_energy_eV": [0.0, -0.02, 0.04, 0.76, 1.29, -0.16, -0.33], "lengths_angstrom": {"Si93–Cl290": [4.24, 4.39, 4.02, 3.12, 2.38, 2.04, 2.05], "Hf140–O286": [2.06, 2.06, 2.06, 2.04, 2.05, 2.26, 2.87], "Hf140–Cl290": [2.69, 2.74, 2.83, 3.52, 4.02, 4.32, 4.47], "Hf140–H291": [3.23, 3.19, 3.37, 3.38, 2.75, 1.84, 1.82], "Cl290–H291": [1.29, 1.3, 1.3, 1.28, 1.47, 3.15, 3.67]}}, "r²SCAN": {"distance_along_it_angstrom": [0.0, 0.41, 2.28, 3.68, 5.63, 6.95, 8.07], "uncorrected_energy_eV": [0.0, 0.01, -0.01, 0.32, 1.25, -0.36, -0.53], "lengths_angstrom": {"Si93–Cl290": [4.25, 4.31, 4.38, 3.66, 2.42, 2.05, 2.05], "Hf140–Cl290": [2.69, 2.68, 2.74, 3.04, 3.96, 4.28, 4.48], "Hf140–H291": [3.21, 3.12, 3.19, 3.33, 2.7, 1.84, 1.82], "Cl290–H291": [1.29, 1.3, 1.3, 1.29, 1.47, 3.1, 3.68]}}}, "hydrogen's_vibrations_in_r²SCAN": {"moving_atoms_with_all_others_held": ["H291"], "harmonic_modes_per_cm": {"start": [234, 504, 2810], "top": [332, 522, 1021], "end": [526, 697, 1748]}, "note": "The top's unstable mode needs atoms that are held here, so it isn't among these, and the top's zero-point term keeps a mode too many.", "zero_point_energy_to_add_eV": {"barrier": {"H": -0.104, "D": -0.073}, "reverse_barrier": {"H": -0.068, "D": -0.048}, "reaction_energy": {"H": -0.036, "D": -0.025}}}, "rates": {"about": "Estimates as (kT/h) exp(−barrier/kT), with any zero-point term above, and with no entropy or tunnelling. They are for atoms that already lie as at that end, so the supply of a reactant isn't in them. A barrier under 0.15 eV has none, nor has a path with no top between its ends, or an end that is held or that lies over a dip. The isotope ratio is from the harmonic partition functions of the modes above. An error of 0.1 eV is a factor of 18 at 125 °C, and of 6 at 400 °C.", "forward at 125 °C": {"log10_per_second": {"HSE06": -2.0, "HISS": -3.9, "LC-ωPBE": -6.8, "r²SCAN": -1.5, "r²SCAN+rVV10": -1.7, "RPBE": 0.3}, "spread_in_decades": 7.1, "rate_over_that_with_D_for_every_moving_H": 2.4}, "forward at 400 °C": {"log10_per_second": {"HSE06": 4.3, "HISS": 3.2, "LC-ωPBE": 1.5, "r²SCAN": 4.6, "r²SCAN+rVV10": 4.5, "RPBE": 5.7}, "spread_in_decades": 4.2, "rate_over_that_with_D_for_every_moving_H": 1.6}}, "electrons_in_HSE06": {"gap of Si₀.₇₅Ge₀.₂₅, eV": 0.91, "start": {"iao_charges": {"Cl290": -0.04, "H291": 0.26, "Si93": -0.03}, "hirshfeld_spins": {"Si93": 0.58}, "localised orbitals over the valence edge of Si₀.₇₅Ge₀.₂₅": [{"eV": 0.87, "spin": "down", "filling": 0.0, "largest_shares": {"Si93": 0.4, "Si92": 0.06}}]}, "top": {"iao_charges": {"Cl290": -0.13, "H291": 0.04, "Si93": 0.14}, "hirshfeld_spins": {"H291": 0.24, "Si93": 0.23, "Cl290": 0.16, "Hf140": 0.14}, "localised orbitals over the valence edge of Si₀.₇₅Ge₀.₂₅": [{"eV": -0.54, "spin": "up", "filling": 1.0, "largest_shares": {"H291": 0.24, "Si93": 0.16, "Cl290": 0.13, "Hf140": 0.05}}, {"eV": 0.9, "spin": "down", "filling": 0.0, "largest_shares": {"Si93": 0.24, "H291": 0.18, "Cl290": 0.1, "Si82": 0.05}}]}, "end": {"iao_charges": {"Cl290": -0.23, "H291": -0.29, "Si93": 0.33}, "hirshfeld_spins": {"Si27": 0.02, "Ge73": 0.02, "Ge17": 0.02, "Si70": 0.02}}}, "ends_in_HSE06": {"start": [{"atom": "Cl290", "bonds_angstrom": {"H291": 1.288, "Hf140": 2.693}, "bond_angles_degrees": [102.6]}, {"atom": "H291", "bonds_angstrom": {"Cl290": 1.288}}, {"atom": "Si93", "bonds_angstrom": {"Si82": 2.344, "Ge87": 2.402, "Si92": 2.422}, "bond_angles_degrees": [106.5, 109.3, 112.7]}], "end": [{"atom": "Cl290", "bonds_angstrom": {"Si93": 2.047}}, {"atom": "H291", "bonds_angstrom": {"Hf140": 1.822}}, {"atom": "Si93", "bonds_angstrom": {"Cl290": 2.047, "Si82": 2.363, "Ge87": 2.413, "Si92": 2.438}, "bond_angles_degrees": [106.2, 106.4, 108.6, 111.4, 111.8, 112.4]}]}, "near_atoms_in_HSE06_angstrom": {"start": {"H291": [-1.08, -1.86, 0.44], "Cl290": [-0.33, -0.85, 0.19], "O201": [1.62, 0.95, 1.33], "Hf140": [0.86, -0.39, 2.56], "O214": [-3.15, 1.12, -0.02], "O103": [-2.64, -0.5, -2.03], "O173": [-0.93, -0.96, 3.35], "Si93": [-0.06, 1.22, -3.51], "O169": [0.9, -3.71, 0.62], "O139": [1.24, -2.55, 2.83], "Si92": [-1.86, -0.4, -3.51], "O286": [0.31, 1.08, 3.88], "O289": [2.41, 3.24, 0.31], "O106": [0.05, -3.76, -1.95], "O242": [3.94, -1.42, 0.96], "O120": [-2.41, 3.62, -0.08], "O252": [2.71, -0.65, 3.34], "Si160": [0.25, -4.58, -0.58], "Si135": [-2.09, -2.01, 3.76], "Si282": [1.28, -4.04, 2.16], "Ge87": [1.96, 0.35, -4.48], "O143": [-1.83, -3.41, 3.01], "O236": [-1.26, -4.95, -0.06], "Si82": [-0.8, 3.05, -4.77], "Ge79": [0.58, -0.98, -6.07], "Ge74": [-2.15, 1.83, -6.34]}, "top, those over 0.1 Å from the start": {"H291": [0.0, 0.0, 0.0], "Cl290": [0.15, 0.86, -1.18], "Si93": [-0.1, 1.11, -3.53]}, "end, those over 0.1 Å from the start": {"H291": [0.39, -1.26, 0.61], "Cl290": [0.23, 1.72, -1.52], "O201": [1.5, 1.05, 1.41], "Hf140": [0.81, -0.6, 2.26], "O173": [-0.87, -0.85, 3.34], "O169": [0.98, -3.87, 0.62], "O286": [-0.09, 1.49, 4.01], "O289": [2.33, 3.33, 0.38], "O252": [2.65, -0.7, 3.21]}}, "other_routes_in_r²SCAN": ["Its top lies 1.14 eV under the given one's, and in it Si93–Cl290 doesn't change as named.", "Its start relaxed to quite another structure."], "run_times": ["r²SCAN relaxation in our DFT code (289 atoms): 197 s on 16 vCPUs (AMD EPYC).", "r²SCAN single point with a search for lower states in our DFT code, 2 runs (288 to 289 atoms): 242 to 292 s each on 32 vCPUs (AMD EPYC).", "sketches of the reaction's routes from a model of springs: 3 s on 2 vCPUs (AMD EPYC).", "searches for saddles and their ends with a learned potential, and not DFT (290 atoms): 114 s on one shared H100.", "r²SCAN single point in our DFT code, 4 runs (290 atoms): 126 to 259 s each on 32 vCPUs (AMD EPYC, AMD EPYC 9755, Intel Xeon).", "r²SCAN relaxation of a reaction's end in our DFT code, 2 runs (288 to 290 atoms): 246 to 691 s each on 32 vCPUs (AMD EPYC, AMD EPYC 9755).", "r²SCAN relaxation of a reaction's end in our DFT code, 8 runs (289 to 290 atoms): 17 to 47 s each on one H100.", "r²SCAN elastic band in our DFT code, 2 runs (290 atoms): 5,153 to 6,417 s each on 32 vCPUs (AMD EPYC, Intel Xeon).", "r²SCAN single point with a search for lower states in our DFT code, 4 runs (289 to 290 atoms): 22 to 34 s each on one H100.", "HSE06 relaxation in our DFT code (289 atoms): 642 s on 32 vCPUs (AMD EPYC).", "HSE06 single point with a search for lower states in our DFT code, 2 runs (288 to 289 atoms): 65 to 87 s each on one H200.", "HSE06 relaxation of a reaction's end in our DFT code, 3 runs (289 to 290 atoms): 31 to 53 s each on one H100.", "HSE06 elastic band in our DFT code (290 atoms): 712 s on one H100.", "HSE06 single point with a search for lower states in our DFT code, 4 runs (289 to 290 atoms): 76 to 98 s each on one H100.", "HSE06 relaxation of a reaction's end in our DFT code (288 atoms): 34 s on one H200.", "HISS single point with a search for lower states in our DFT code, 5 runs (289 to 290 atoms): 100 to 120 s each on one H100.", "HISS single point with a search for lower states in our DFT code (288 atoms): 100 s on one H200.", "RPBE single point with a search for lower states in our DFT code, 4 runs (289 to 290 atoms): 17 to 25 s each on one H100.", "RPBE single point with a search for lower states in our DFT code, 2 runs (288 to 289 atoms): 91 to 198 s each on 32 vCPUs (AMD EPYC).", "r²SCAN+rVV10 single point with a search for lower states in our DFT code, 4 runs (289 to 290 atoms): 17 to 33 s each on one H100.", "r²SCAN+rVV10 single point with a search for lower states in our DFT code, 2 runs (288 to 289 atoms): 119 to 269 s each on 32 vCPUs (AMD EPYC).", "LC-ωPBE single point with a search for lower states in our DFT code, 4 runs (289 to 290 atoms): 173 to 326 s each on one H100.", "LC-ωPBE single point with a search for lower states in our DFT code, 2 runs (288 to 289 atoms): 144 to 150 s each on one H200.", "r²SCAN displacements of hydrogen in our DFT code, 3 runs (290 atoms): 370 to 492 s each on 32 vCPUs (AMD EPYC)."]}